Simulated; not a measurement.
{"fragment": "SiO", "formula": "SiO", "face": "C54-TiSi₂(111)", "about": "Part of a survey of atoms and small clusters of C, B, Si and P, some with N or O, which a precursor or co-reactant might leave in the thermal atomic layer deposition of TiSi2 on itself. The slab was cut from the crystal at rev-vdW-DF2's lattice (a = 4.805, b = 8.267, c = 8.541 Å), and is 6.9 Å thick, with its lowest 42% of atoms held and Si outermost. In rev-vdW-DF2 it had the lowest surface energy of 26 endings of 9 low-index faces that aren't polar, each in its smallest cell, at chemical potentials midway between those of the film's equilibria with its two neighbouring solids. In rev-vdW-DF2's tests of this slab with Cl, CO and an adatom, a finer k-mesh than the energies' moved an energy of adsorption by up to 0.01 eV (1.1%), a wider cell (where the site was the same) by 0.006 eV (0.5%), and more held layers by 0.04 eV (3.5%), where the percentages are of those energies' mean size. The film is taken to be this form of the crystal, though it may grow in another, or be amorphous.", "method": "Plane-wave PAW DFT. rev-vdW-DF2 made the structures and vibrations, from starts that learned potentials proposed, and r²SCAN+rVV10, optB88-vdW and RPBE are single points on those structures. optB88-vdW is close kin to rev-vdW-DF2, so their agreement shows little, and RPBE has no dispersion, so it binds large fragments too weakly. A star marks what is adsorbed. Each fragment is alone in its cell on a clean face, where a film that grows is crowded and rough. Energies are electronic, with no zero-point energy unless they say so. The slab is Ti24Si48, with its lowest 30 atoms held, in a cell of 1.36 nm² by 22.5 Å, with a dipole correction. Its k-mesh is 2×2 shifted for structures and 3×3 for energies, which are extrapolated from a Gaussian smearing of 0.2 eV. Each energy had a search for lower electronic states. rev-vdW-DF2's also tested for a magnet, and the other methods have spin only where it found one. Free molecules and solids were relaxed in rev-vdW-DF2 too, in cells and meshes of their own, and each method has one cutoff for them and the slab. Atoms count as bonded within 1.22 times the sum of their covalent radii plus 0.1 Å, and hollows of different stacking aren't told apart. Wavenumbers are with the slab held still, so by the reduced mass the stretch of a bond to one of its atoms is too low, by up to about half where that atom is much the lighter.", "search": "The learned potential PET-MAD relaxed 40 starts, which were made by docking it at random sites. It then tried 16 changes to the lowest. Another learned potential relaxed 48 more starts. DFT relaxed 6 of the proposed structures.", "known_errors": ["Against 9 binding energies of H, O and small molecules on Ru, Rh and Ir, derived from measurements, the mean absolute error was 0.33 eV (29% of the mean size) in rev-vdW-DF2, 0.49 (43%) in r²SCAN+rVV10, 0.33 (29%) in optB88-vdW and 0.29 (25%) in RPBE. In rev-vdW-DF2, all of them were too strong. RPBE's error is mostly that of NH₃ and two alkanes, which it binds too weakly or not at all. In rev-vdW-DF2, 7 differences between them of over 0.2 eV (0.61 on average) were 25% off, and 100% had the right sign. So rev-vdW-DF2 missed our pass mark (0.2 eV and 25%, with differences under 50% off and 85% right in sign). Trends between faces are barely tested. No measured case had a halogen, a precursor or a large ligand, or was on Mo or a compound.", "No measured case had B, Si, P, a bare cluster or a C–C scission, and the error in an energy of formation grows with each atom.", "A random 75 early fragments were searched again, about three times as hard and from another seed. In rev-vdW-DF2 that found a state over 0.1 eV lower (3% of a mean formation energy) in 6 of them, by at most 0.8 eV. The larger ones among them had had about 50 to 65 starts on PET-MAD, where later ones have 112."], "adsorption_energy_eV": {"reaction": "SiO(g) → SiO*", "rev-vdW-DF2": -2.28, "r²SCAN+rVV10": -2.55, "optB88-vdW": -2.22, "RPBE": -1.71, "range": "0.84 eV, 38% of their mean size (0.33 eV without RPBE)", "signs": "agree"}, "formation_energy_eV": {"reaction": "H2O(g) + SiH4(g) → SiO* + 3 H2(g)", "rev-vdW-DF2": -0.97, "r²SCAN+rVV10": -0.8, "optB88-vdW": -0.99, "RPBE": -0.36, "range": "0.63 eV, 81% of their mean size (0.19 eV without RPBE)", "signs": "agree"}, "desorption": {"about": "Whole, by detailed balance with an ideal gas, assuming that every collision sticks with no barrier, on 15 sites a nm². It may react sooner. The adsorbate's atoms vibrate harmonically on a rigid slab, with imaginary modes and those under 50 cm⁻¹ raised to that, which understates the entropy of what is loosely bound.", "°C": [200, 300, 400], "rev-vdW-DF2_zero_point_change_on_adsorbing_eV": 0.04, "free_energy_of_adsorption_at_10_Pa_eV": {"rev-vdW-DF2": [-1.04, -0.79, -0.54], "r²SCAN+rVV10": [-1.31, -1.06, -0.81], "optB88-vdW": [-0.98, -0.73, -0.48], "RPBE": [-0.47, -0.22, 0.03]}, "log10_rate_constant_per_s": {"rev-vdW-DF2": [-7.0, -2.9, 0.0], "r²SCAN+rVV10": [-9.9, -5.3, -2.0], "optB88-vdW": [-6.3, -2.3, 0.4], "RPBE": [-0.9, 2.1, 4.2], "range": [9.0, 7.4, 6.2], "range_without_RPBE": [3.6, 3.0, 2.4]}}, "in_rev-vdW-DF2": {"bonded": "O to 1 Si and 1 Ti; Si to 2 Si and 1 Ti", "bonds_to_the_slab_Å": {"O1–Si(s)": [1.72], "O1–Ti(s)": [2.25], "Si2–Si(s)": [2.47, 2.56], "Si2–Ti(s)": [2.62]}, "own_bonds_Å": {"O1–Si2": 1.76}, "bader_charge_e": -0.92, "bader_charges_e": {"O1": -1.6, "Si2": 0.67}, "work_function_eV": {"clean": 4.68, "with_it": 4.72}, "d_band_centre_of_the_bonded_atoms_when_clean_eV": 1.13, "largest_move_of_a_slab_atom_Å": 0.25, "wavenumbers_cm-1": "167 196 251 288 426 596", "poses_and_their_eV_above_it_on_the_structures_mesh": [["O to 1 Si and 1 Ti; Si to 2 Si and 1 Ti", 0.0], ["O to 1 Si and 1 Ti; Si to 2 Si and 2 Ti", 0.14], ["O to 1 Si and 1 Ti; Si to 3 Si and 2 Ti", 0.37], ["O to 1 Si; Si to 4 Si and 2 Ti", 0.39], ["O to 1 Si; Si to 3 Si and 1 Ti", 0.45]], "structure_Å": "O1 0.00 0.00 1.02; Si2 1.69 0.41 1.34; Ti(s) 0.63 0.66 -1.04; Si(s) -0.88 -1.13 0.07; Si(s) 2.58 -0.90 -0.55; Si(s) 1.92 2.67 0.18"}, "run_times": ["a search for a fragment's poses with the learned potential PET-MAD (74 atoms): 105 s on 16 vCPUs (AMD EPYC).", "relaxations with a learned potential, and not DFT (74 atoms): 4 s on one shared H100.", "rev-vdW-DF2 relaxation of a slab, 7 runs (72 to 74 atoms): 25 to 88 s each on 16 vCPUs (AMD EPYC, Intel Xeon).", "rev-vdW-DF2 single point on a slab, with a search for lower electronic states, 3 runs (72 to 74 atoms): 15 to 308 s each on 16 vCPUs (AMD EPYC).", "r²SCAN+rVV10 single point on a slab, with a search for lower electronic states, 2 runs (72 to 74 atoms): 68 to 285 s each on 16 vCPUs (AMD EPYC, Intel Xeon).", "optB88-vdW single point on a slab, with a search for lower electronic states, 2 runs (72 to 74 atoms): 23 to 90 s each on 16 vCPUs (AMD EPYC, Intel Xeon).", "RPBE single point on a slab, with a search for lower electronic states, 2 runs (72 to 74 atoms): 25 to 31 s each on 16 vCPUs (AMD EPYC).", "rev-vdW-DF2 force constants of an adsorbate by finite differences in the DFT code (74 atoms): 116 s on 16 vCPUs (AMD EPYC)."]}